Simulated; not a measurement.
{"formula": "InSb", "space_group": "F-43m", "property": "an insulator's quasiparticle gap, as photoemission measures it", "method": {"name": "G₀W₀, starting from the crystal as relaxed in r²SCAN+rVV10", "program": "dft", "settings": {"start": "HSE06"}, "as_run": ["G₀W₀ from HSE06, by the DFT code, on the structure that r²SCAN+rVV10 relaxed in the DFT code, with the screening's full dependence on frequency and without spin–orbit coupling or phonons."], "by_quantity": ["band gap, least direct gap: G₀W₀ from HSE06"], "in_general": "One step of many-body perturbation theory corrects a starting functional's band edges for screened exchange and correlation. Excitons, phonons and spin–orbit coupling, which usually lower absorption edges, are left out. Started from r²SCAN it averaged 0.1 eV above 24 simple solids' measured gaps, and started from HSE06 0.3, scattering by 0.2. From r²SCAN, shallow filled d levels left gaps too narrow, by 1.4 eV in CuCl and 0.5 in ZnO, probably partly because our basis is incomplete. The DFT code calculates the quasiparticle levels. Our own scripts extrapolate them in plane waves and k-points, interpolate the corrections onto the crystal's denser bands, and for heavy atoms may estimate spin–orbit coupling from its effect in r²SCAN."}, "notes": ["G₀W₀ from HSE06, by the DFT code, on the structure that r²SCAN+rVV10 relaxed in the DFT code, with the screening's full dependence on frequency and without spin–orbit coupling or phonons."], "structure": {"cell": {"a": 6.522}, "sites": [["In", "4a", 0, 0, 0], ["Sb", "4c", 0.25, 0.25, 0.25]], "relaxed_in": "r²SCAN+rVV10", "starting_structure": "a measured one from the Crystallography Open Database"}, "values": {"band_gap_by_G₀W₀_from_HSE06_in_eV": 0.36, "least_direct_gap_by_G₀W₀_from_HSE06_in_eV": 0.36, "excess_of_the_least_direct_gap_over_the_band_gap_by_G₀W₀_from_HSE06_in_eV": 0}, "notes_on_the_results": {"notes": ["Band gap by G₀W₀: 0.36 eV, direct, at Γ.", "In HSE06, G₀W₀'s two edge states lie 0.38 eV apart. With bare exact exchange in place of HSE06's exchange and correlation they would lie 4.8 eV apart, so screening takes back 4.4 eV. The quasiparticles' weights Z are 0.76 at the top and 0.77 at the bottom.", "Convergence: 125 k-points, with the screening and the empty bands cut off at 100 eV, give an unconverged 0.47 eV. Extrapolating the mesh, from 64 and 125 points, changes that by −0.02 eV. Extrapolating the basis, by runs with harder PAW files and cutoffs of up to 600 eV on a coarser mesh, changes it by −0.10 eV. The numerical error is about ±0.06 eV, mostly from the basis.", "Spin–orbit coupling on In and Sb can narrow the gap by tenths of an eV or more where their p or d states form a band edge, above all a degenerate one. It leaves r²SCAN with little or no gap, so its effect isn't estimated."], "on_the_method": {"caveats": ["The numerical error is about ±0.06 eV, mostly from the basis."], "uncertainty_of_the_calculation": {"band gap": "0.06 eV"}}}, "run_times": {"this_calculation": ["G₀W₀@HSE06 quasiparticle energies with their ground state, 3 runs (2 atoms, 171 bands, 100 eV screening cutoff): from 11 s (2×2×2 k-mesh) to 85 s (5×5×5 k-mesh) on 4 vCPUs (Intel Xeon), summing to 2.2 min.", "G₀W₀@HSE06 quasiparticle energies with their ground state, 3 runs (2 atoms, 2×2×2 k-mesh): from 47 s (681 bands, 260 eV screening cutoff) to 11 min (2,335 bands, 600 eV screening cutoff) on 16 vCPUs (Intel Xeon), summing to 14 min.", "r²SCAN+rVV10 single point with band energies (2 atoms, 7×7×7 k-mesh, bands at 9 k-points): 4 s on 4 vCPUs (Intel Xeon).", "r²SCAN single point, 2 runs (2 atoms): 2 s (5×5×5 k-mesh) and 2 s (8×8×8 k-mesh) on 4 vCPUs (Intel Xeon).", "r²SCAN single point with band energies, 4 runs (2 atoms, 7×7×7 k-mesh): from 2 s (bands at 2 k-points) to 3 s (bands at 72 k-points) on 4 vCPUs (Intel Xeon), summing to 9 s.", "r²SCAN+SOC single point with band energies (2 atoms, 6×6×6 k-mesh, with a search for the band edges over many further k-points): 9 s on 4 vCPUs (Intel Xeon).", "Together these used 3.9 vCPU-hours."]}}